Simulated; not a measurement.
{"formula": "Y3Ga5O12", "space_group": "Ia-3d", "property": "the elastic constants, and the bulk, shear and Young's moduli", "method": {"name": "small strains, starting from the crystal as relaxed in SCAN", "program": "VASP 6.6.1", "run_in": "SCAN", "as_run": ["VASP strained the relaxed crystal, in SCAN."], "in_general": "The cell is strained slightly along each independent direction, its atoms are relaxed, and the elastic constants are read from the stresses, in the ground state's own method and magnetic order. The moduli are Hill's means for a dense polycrystal at 0 K. They say how a perfect crystal gives at first, and nothing of when it yields or breaks. Our DFT code, VASP or ABINIT gives the forces and stresses, and our own scripts fit the constants to them. Outside our DFT code they also relax the atoms, and they correct VASP's stress for its cutoff."}, "notes": ["VASP strained the relaxed crystal, in SCAN."], "values": {"bulk_modulus_in_GPa": null, "shear_modulus_in_GPa": null, "Young's_modulus_in_GPa": null}, "structure": {"cell": {"a": 12.277}, "sites": [["Y", "24c", 0.125, 0, 0.25], ["Ga", "16a", 0, 0, 0], ["Ga", "24d", 0.375, 0, 0.25], ["O", "96h", 0.0275, 0.0555, 0.65]], "relaxed_in": "SCAN", "starting_structure": "a measured one from the Crystallography Open Database"}, "notes_on_the_results": {"notes": ["Stiffness: no result. A strained cell's calculation didn't finish."]}, "run_times": {"this_calculation": ["The learned potential PET-OMat, finite-difference Hessian to precondition DFT's relaxation (80 atoms): 24 s on 4 vCPUs (AMD EPYC).", "VASP, SCAN relaxation in a fixed cell for the elastic constants, unfinished (80 atoms, 3×3×3 k-mesh): 5.0 h on 32 vCPUs (AMD EPYC).", "Together these used 160 vCPU-hours."]}}